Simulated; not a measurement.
{"formula": "BaGaGeH", "space_group": "P3m1", "property": "infrared spectrum", "method": {"name": "r²SCAN, from the harmonic vibrations at Γ and the Born charges", "program": "dft", "known_error": "In our tests of r²SCAN on 200 measured infrared and Raman lines of 41 crystals, half of the frequencies were within 1.6% and nine in ten within 7%, soft ones worst, but no intensity was compared with a measurement."}, "notes": ["By symmetry, the optical modes are 3A1 + 3E, seen in both Raman and infrared spectra.", "Only a few kinds of bond are examined in naming a mode's motion, so it may also stretch others.", "The lines are at their harmonic, transverse frequencies. Stability away from Γ wasn't calculated. Intensities are areas, averaged over directions and for a mole of the formula as it's written. A relative one has the largest as 100. Brackets give the direction of the field that is absorbed. Only the main shares of the kinetic energy are given."], "caution": "Some of these results are doubtful; see the notes after them.", "structure": {"cell": {"a": 4.326, "c": 5.252}, "sites": [["Ba", "1a", 0, 0, 0], ["Ga", "1b", "1/3", "2/3", 0.4523], ["Ge", "1c", "2/3", "1/3", 0.5525], ["H", "1b", "1/3", "2/3", 0.1246]], "relaxed_in": "r²SCAN", "starting_structure": "a calculated one from the Materials Project"}, "values": {"infrared_active_lines": 6, "strongest_line_cm-1": 863, "its_intensity_km_per_mol": 4252, "total_intensity_km_per_mol": 8306, "highest_polar_longitudinal_frequency_cm-1": 1286, "lines": [{"frequency_cm-1": 101, "symmetry": "E (⊥ c)", "relative_intensity": 0, "raman_active": true, "kinetic_energy": "Ba 51%, Ga 25%, Ge 25%"}, {"frequency_cm-1": 110, "symmetry": "A1 (∥ c)", "relative_intensity": 3, "raman_active": true, "kinetic_energy": "Ba 47%, Ge 45%"}, {"frequency_cm-1": 151, "symmetry": "A1 (∥ c)", "relative_intensity": 0, "raman_active": true, "kinetic_energy": "Ga 67%, Ge 29%", "motion": "shifts GaH groups"}, {"frequency_cm-1": 231, "symmetry": "E (⊥ c)", "relative_intensity": 7, "raman_active": true, "kinetic_energy": "Ga 51%, Ge 49%", "motion": "stretches Ga–Ge"}, {"frequency_cm-1": 863, "symmetry": "E (⊥ c)", "relative_intensity": 100, "raman_active": true, "kinetic_energy": "H 100%", "motion": "turns GaH groups"}, {"frequency_cm-1": 1206, "symmetry": "A1 (∥ c)", "relative_intensity": 84, "raman_active": true, "kinetic_energy": "H 99%", "motion": "stretches Ga–H"}]}, "ground_state": {"method": "r²SCAN", "program": "dft", "energy_above_hull_meV_per_atom": 0, "magnetic_order": "none"}, "notes_on_the_results": {"notes": ["The second strongest line, at 1206 cm⁻¹, is 84% as strong as the strongest, so a small error could make them change places.", "The Born charges, as means over directions and each element's atoms, are 2.34 for Ba, 1.63 for Ga, −2.34 for Ge and −1.63 for H. A line's dipole needn't follow from the mean Born charges, since their principal values run from 1.02 to 1.94 for Ga.", "The remaining notes are on the crystal's structure and ground state.", "At its size, the gap in r²SCAN is typically 20 to 40% too narrow, by our tests, and can be under half the real one."]}, "run_times": {"this_property": ["r²SCAN DFPT Γ-point phonons, permittivity and Born charges with their ground state (4 atoms, 525 k-points, 1,029-point k-mesh for the density and further k-points of its own for the field's response): 33 s on 16 vCPUs (AMD EPYC)."]}}